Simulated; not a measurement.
{"formula": "LuTaO4", "space_group": "P2_1/c", "property": "Bader charges", "method": {"name": "r²SCAN, with Bader's analysis of the density", "program": "our DFT code", "known_error": "In our tests on over 100 crystals, our DFT code's and VASP's mean charges of an element differed by 0.01 e in the median, and by about 0.3 e at most, in perchlorates, where our DFT code's match a calculation with all the electrons."}, "notes": ["Sites are numbered by element in the order of the structure's list, and are given only where an element's atoms differ by 0.05 e or more.", "A Bader charge is not an oxidation state: in a salt it's usually smaller, and in an alloy it also counts how the atoms share the space.", "Our own script averages the atoms' charges, and gives any maximum of the density on a bond between two like atoms of a non-metal or metalloid to those atoms.", "The values leave out spin–orbit coupling.", "The remaining notes are on the crystal's structure and ground state.", "In a wide-gap oxide of Ti, V, Nb, Ta, Mo or W, the gap in r²SCAN is typically 0 to 15% below the measured edge of absorption, by our tests.", "With spin–orbit coupling a gap in r²SCAN is usually too narrow, so it needn't be nearer the real one than the gap without."], "structure": {"cell": {"a": 7.481, "b": 5.239, "c": 7.486, "beta": 98.03}, "sites": [["Lu", "4e", 0.1474, 0.2227, 0.383], ["Ta", "4e", 0.3355, 0.731, 0.1816], ["O", "4e", 0.1066, 0.5199, 0.1744], ["O", "4e", 0.18, 0.0129, 0.1135], ["O", "4e", 0.3293, 0.619, 0.9339], ["O", "4e", 0.4306, 0.0991, 0.8107]], "relaxed_in": "r²SCAN", "starting_structure": "a guess, made by putting other elements into another crystal's structure, and relaxing or resizing it with learned potentials"}, "values": {"mean_charges_e": {"Lu": 2.26, "Ta": 3.05, "O": -1.33}, "charges_of_unlike_sites_e": {"O1": -1.37, "O2": -1.31, "O3": -1.31, "O4": -1.31}, "mean_basin_volumes_Å3": {"Lu": 11.8, "Ta": 9.0, "O": 13.0}}, "ground_state": {"method": "r²SCAN", "program": "our DFT code", "energy_above_hull_meV_per_atom": 20, "magnetic_order": "none"}, "notes_on_the_results": {"notes": ["The remaining notes are on the crystal's structure and ground state.", "The crystal lies 20 meV per atom above another structure of this formula, one from the Materials Project in space group P2/c."]}, "run_times": {"this_property": ["Our DFT code, r²SCAN single point with Bader charges (24 atoms, 128 k-points): 25 s on 16 vCPUs (AMD EPYC)."]}}